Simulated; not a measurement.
{"formula": "Au4Zn2Sn3", "space_group": "C2/m", "property": "electric field gradients and quadrupole couplings", "method": {"name": "r²SCAN", "program": "dft", "known_error": "These runs use's own PAW data, which differ from the ground state's."}, "notes": ["The gradients are for atoms at rest. Vzz is the tensor's principal value of largest size. A coupling is the size of eQVzz/h, for the isotope's tabulated quadrupole moment Q (Stone, IAEA, INDC(NDS)-0833, 2021). A site's number counts its element's sites in the structure's order.", "Spin–orbit coupling is left out, which can move the gradients at and beside Au and Sn. In our tests it moved some heavy elements' by next to nothing, and Bi's in Bi₂Se₃ by over half."], "caution": "Some of these results are doubtful; see the notes after them.", "structure": {"cell": {"a": 10.808, "b": 4.024, "c": 8.842, "beta": 101.68}, "sites": [["Au", "4i", 0.1175, 0, 0.6063], ["Au", "4i", 0.301, 0, 0.8964], ["Zn", "4i", 0.3616, 0, 0.1965], ["Sn", "2a", 0, 0, 0], ["Sn", "4i", 0.3841, 0, 0.618]], "relaxed_in": "r²SCAN", "starting_structure": "a calculated one from the Alexandria database"}, "values": {"sites": {"Au1": {"Vzz_1e21_V_per_m2": -14.6, "asymmetry": 0.38, "Vzz_axis": "towards a neighbouring Au", "isotope": "197Au", "quadrupole_coupling_size_MHz": 193, "highest_NQR_line_MHz": 98.6}, "Au2": {"Vzz_1e21_V_per_m2": -14.5, "asymmetry": 0.24, "Vzz_axis": "at 12° to its shortest bond (to Zn)", "isotope": "197Au", "quadrupole_coupling_size_MHz": 192, "highest_NQR_line_MHz": 96.7}, "Zn": {"Vzz_1e21_V_per_m2": 6.54, "asymmetry": 0.23, "isotope": "67Zn", "quadrupole_coupling_size_MHz": 19.3, "highest_NQR_line_MHz": 5.73}, "Sn1": {"Vzz_1e21_V_per_m2": 13.5, "asymmetry": 0.05}, "Sn2": {"Vzz_1e21_V_per_m2": -7.06, "asymmetry": 0.54}}}, "ground_state": {"method": "r²SCAN", "program": "dft", "energy_above_hull_meV_per_atom": 104, "magnetic_order": "none"}, "notes_on_the_results": {"notes": ["By Löwdin's projections in the DFT code, Au1's d orbitals hold 9.67 electrons, and dxy + dx²−y² − (dxz + dyz)/2 − dz² is 0.00, with z along the axis of Vzz; Au2's d orbitals hold 9.71 electrons, and dxy + dx²−y² − (dxz + dyz)/2 − dz² is +0.02, with z along the axis of Vzz. These counts move charge from anions to cations, so they compare only between sites with like neighbours, and to about 0.03 electron. A positive imbalance makes Vzz more positive, but uneven p orbitals, which aren't counted, often outweigh it.", "The gradient at Au1 and Au2 is less sure than the known error says. Those of linear gold(I) were 11 to 38% too small, and those of square-planar gold(III) up to 1.9 mm/s off, most of all where the measured one is near zero.", "At Zn, Sn1 and Sn2, a coarser mesh of k-points may change the gradient by up to a quarter, or by 0.04 × 10²¹ V/m² where it is small."]}, "run_times": {"this_property": ["r²SCAN single point with electric field gradients (9 atoms, 2,430 k-points): 73 s on 16 vCPUs (Intel Xeon).", "r²SCAN single point with electric field gradients on a coarser k-mesh as a check (9 atoms, 1,176 k-points): 1.7 min on 4 vCPUs (Intel Xeon).", "r²SCAN single point (9 atoms, 480 k-points): 12 s on 16 vCPUs (AMD EPYC).", "Together these used 29 vCPU-minutes."]}}